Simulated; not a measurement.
{"formula": "CuAu2", "space_group": "C2/m", "property": "Mössbauer parameters", "of": {"nucleus": "197Au"}, "method": {"name": "r²SCAN", "program": "dft", "known_error": "Those of linear gold(I) were 11 to 38% too small, and those of square-planar gold(III) up to 1.9 mm/s off, most of all where the measured one is near zero."}, "notes": ["Spin–orbit coupling is left out, which can move the gradients at and beside Au. In our tests it moved some heavy elements' by next to nothing, and Bi's in Bi₂Se₃ by over half."], "caution": "The crystal's structure or ground state is in some doubt; see the notes after the results.", "values": {"sites": {"Au1": {"isomer_shift_mm_per_s": null, "quadrupole_splitting_mm_per_s": 0.39, "Vzz_1e21_V_per_m2": 3.67, "asymmetry": 0.03, "Vzz_axis": "at 34° to its shortest bond (to Cu)"}, "Au2": {"isomer_shift_mm_per_s": null, "quadrupole_splitting_mm_per_s": 0.43, "Vzz_1e21_V_per_m2": 4.06, "asymmetry": 0.19, "Vzz_axis": "at 43° to its shortest bond (to Cu)"}}}, "structure": {"cell": {"a": 9.434, "b": 2.857, "c": 7.576, "beta": 113.75}, "sites": [["Cu", "4i", 0.185, 0, 0.0877], ["Au", "4i", 0.1654, 0, 0.5918], ["Au", "4i", 0.4993, 0, 0.2113]], "relaxed_in": "r²SCAN", "starting_structure": "a calculated one from the Alexandria database"}, "ground_state": {"method": "r²SCAN", "program": "dft", "energy_above_hull_meV_per_atom": 17, "magnetic_order": "none"}, "notes_on_the_results": {"notes": ["The parameters are for atoms at rest. Velocities are for the γ ray of 77.3 keV. The splitting has the sign of eQVzz, for the ground level's tabulated quadrupole moment Q of +547 mb (Stone, IAEA, INDC(NDS)-0833, 2021). A site's number counts its element's sites in the structure's order.", "At Au1 the isomer shift comes out as −0.05 mm/s.", "At Au2 the isomer shift comes out as +0.60 mm/s.", "By Löwdin's projections in the DFT code, Au1's d orbitals hold 9.77 electrons, and dxy + dx²−y² − (dxz + dyz)/2 − dz² is 0.00, with z along the axis of Vzz; Au2's d orbitals hold 9.77 electrons, and dxy + dx²−y² − (dxz + dyz)/2 − dz² is −0.01, with z along the axis of Vzz. These counts move charge from anions to cations, so they compare only between sites with like neighbours, and to about 0.03 electron. A positive imbalance makes Vzz more positive, but uneven p orbitals, which aren't counted, often outweigh it.", "The isomer shift is against a source in Pt, from the density at the nucleus by a straight line that is fitted to the measured shifts of 12 sites. It misses those by nearly a fifth of their range, so the shift isn't given as a value.", "The remaining notes are on the crystal's structure and ground state.", "The crystal lies 17 meV per atom above another structure of this formula, one from Alexandria in space group I4/mmm."]}, "run_times": {"this_property": ["r²SCAN single point with electric field gradients (6 atoms, 4,500 k-points): 25 s on 16 vCPUs (Intel Xeon).", "r²SCAN single point with electric field gradients on a coarser k-mesh as a check (6 atoms, 2,100 k-points): 55 s on 4 vCPUs (Intel Xeon).", "r²SCAN single point (6 atoms, 972 k-points): 52 s on 4 vCPUs (Intel Xeon).", "Together these used 14 vCPU-minutes."]}}